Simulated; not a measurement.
{"formula": "In2O3", "space_group": "Pbca", "property": "surface energy and band edges", "of": {"face": "(0 1 0)", "termination": "O, with O at 0.55 Å and O at 0.77 Å beneath it as cut"}, "method": {"name": "r²SCAN on a slab, with HSE06 for the band edges that are marked so", "program": "dft", "known_error": "In our tests on ten faces, ionisation energies were on average 0.4 eV off in HSE06 and 0.8 in r²SCAN, and up to 1.1 and 1.7 too low (MgO), and seven faces' affinities 0.3 and 0.4 eV off on average, and up to 0.9 and 1.2; the surface energy is untested."}, "notes": ["The band edges are the crystal's own, and leave out the face's states in the gap.", "The cut breaks 18.2 In–O (2.16 to 2.25 Å) bonds per nm², for the two new faces together.", "The slab is bare and stoichiometric. A learned potential (PET-OMat) chose its cut and starting positions, from which r²SCAN relaxed it, with its middle held. A reconstruction may have been missed.", "The remaining notes are on the crystal's structure and ground state.", "A real form can lie above another if it is made at high pressure or temperature. DFT can also misrank two forms, as r²SCAN puts rutile above anatase, and hcp Co above bcc.", "The gap of an oxide of Zn, Cd, In or tetravalent Sn in r²SCAN is often half the real one."], "caution": "The crystal's structure or ground state is in some doubt; see the notes after the results.", "values": {"surface_energy_J_per_m2": 1.39, "ionisation_energy_eV": 7.31, "electron_affinity_eV": 5.61, "ionisation_energy_hse06_eV": 7.98, "electron_affinity_hse06_eV": 5.37, "gap_at_face_eV": 0.93, "filled_surface_states_above_valence_top_eV": 0.77, "tensile_surface_stress_averaged_over_directions_N_per_m": 2.3, "outer_atoms_move_out_from_slab_middle_A": {"O": -0.25}}, "measured": ["Measured on In2O3 (Ia-3): electron affinity 4.45 eV.", "Measured on In2O3 (Ia-3): electron affinity 4.5 eV.", "Measured on In2O3 (Ia-3): ionisation energy 8.15 eV."], "structure": {"cell": {"a": 5.515, "b": 5.701, "c": 15.948}, "sites": [["In", "8c", 0.0001, 0.2026, 0.0707], ["In", "8c", 0.0025, 0.2432, 0.8182], ["O", "8c", 0.141, 0.1218, 0.2018], ["O", "8c", 0.1468, 0.6588, 0.5523], ["O", "8c", 0.2058, 0.5246, 0.8753]], "relaxed_in": "r²SCAN", "starting_structure": "a calculated one from the Materials Project", "slab": {"atoms": 120, "thickness_A": 17.1, "surface_cell": {"a": 5.51, "b": 15.95, "gamma": 90.0}}}, "ground_state": {"method": "r²SCAN", "program": "dft", "energy_above_hull_meV_per_atom": 32, "magnetic_order": "none"}, "notes_on_the_results": {"notes": ["Relaxing forms new In–O bonds of 2.35 Å in place of severed ones.", "The remaining notes are on the crystal's structure and ground state.", "The crystal lies 32 meV per atom above another structure of this formula, a measured one (COD 2310009) in space group Ia-3."]}, "run_times": {"this_property": ["The learned potential PET-OMat, first guess at the structure, which DFT may not use (40 atoms): 8 s on 4 vCPUs (AMD EPYC).", "The learned potential PET-OMat, screening and relaxations of candidate slabs, 4 runs: from 2.0 min (at most 128 atoms, 1 face) to 6.8 min (at most 128 atoms, 12 faces) on 16 vCPUs (AMD EPYC), summing to 17 min.", "r²SCAN relaxation in a fixed cell, 8 runs (cell with vacuum): from 7 s (40 atoms, 9 k-points, 4 steps) to 2.3 min (120 atoms, 8 k-points, 5 steps) on 16 vCPUs, summing to 5.4 min.", "r²SCAN single point, 5 runs (40 atoms): from 27 s (9 k-points, cell with vacuum) to 69 s (16 k-points, cell with vacuum) on 4 vCPUs (Intel Xeon), summing to 3.8 min.", "r²SCAN single point, 10 runs: from 7 s (40 atoms, 16 k-points, cell with vacuum) to 81 s (120 atoms, 12 k-points, cell with vacuum) on 16 vCPUs, summing to 5.0 min.", "r²SCAN single point with band energies, 4 runs (cell with vacuum): from 45 s (80 atoms, 16 k-points, bands at 28 k-points) to 4.2 min (120 atoms, 8 k-points, bands at 22 k-points) on 16 vCPUs, summing to 9.0 min.", "r²SCAN single point with band energies (40 atoms, 18 k-points, bands at 1 k-point): 24 s on 4 vCPUs (Intel Xeon).", "HSE06 single point with band energies (40 atoms, 18 k-points, bands at 3 k-points): 29 s on 16 vCPUs (AMD EPYC).", "HSE06 single point, 4 runs (cell with vacuum): from 20 s (40 atoms, 9 k-points) to 3.9 min (80 atoms, 6 k-points) on 16 vCPUs, summing to 6.1 min.", "Together these used 12 vCPU-hours.", "These runs were for 4 cuts of its faces together."]}}